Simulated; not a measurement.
{"step": "Al(CH3CH(CH2)CH3)(acac)* → Al(CH3CH(CH2)CH3)* + acac*", "abbreviations": {"CH3CH(CH2)CH3": "isobutyl, C4H9", "acac": "acetylacetonate, C5H7O2"}, "face": "RuAl(110)", "about": "Part of a network of reactions for the thermal atomic layer deposition of RuAl on itself. The slab was cut from the crystal at rev-vdW-DF2's lattice (a = 2.993 Å), and is 6.3 Å thick, with its lowest 50% of atoms held and Al and Ru outermost. In rev-vdW-DF2 its surface energy is 42% above that of the lowest face that was tried, (100), at chemical potentials midway between those of the film's equilibria with its two neighbouring solids. In rev-vdW-DF2's tests of this slab with Cl, CO and an adatom, a finer k-mesh than the energies' moved an energy of adsorption by up to 0.007 eV (0.4%), a wider cell (where the site was the same) by 0.01 eV (0.6%), and more held layers by 0.05 eV (2.7%), where the percentages are of those energies' mean size. The clean slab has no moment in rev-vdW-DF2, but r²SCAN+rVV10 has a magnetic state that is 1 meV an atom lower, which isn't used.", "method": "Plane-wave PAW DFT in our DFT code. rev-vdW-DF2 made the structures and vibrations, from starts that learned potentials proposed, and r²SCAN+rVV10, optB88-vdW and RPBE are single points on those structures. optB88-vdW is close kin to rev-vdW-DF2, so their agreement shows little, and RPBE has no dispersion, so it binds large fragments too weakly. A star marks what is adsorbed. Each fragment is alone in its cell on a clean face, where a film that grows is crowded and rough. Energies are electronic, with no zero-point energy unless they say so. The slab is Al56Ru56, with its lowest 56 atoms held, in a cell of 1.77 nm² by 25 Å, with a dipole correction. Its k-mesh is 2×2 shifted for structures and 3×3 shifted for energies, which are extrapolated from a Gaussian smearing of 0.2 eV. Each energy had a search for lower electronic states. rev-vdW-DF2's also tested for a magnet, and the other methods have spin only where it found one. Wavenumbers are with the slab held still, so by the reduced mass the stretch of a bond to one of its atoms is too low, by up to about half where that atom is much the lighter. Reactants and products are each at their lowest found, and apart, from runs that aren't among those timed here. Atoms count as bonded within 1.22 times the sum of their covalent radii plus 0.1 Å, and hollows of different stacking aren't told apart.", "search": "The learned potential PET-MAD began 32 scans, and refined the lowest, which it also tried at 24 other places. Another learned potential climbed from 32 copies of the lowest tops. DFT tried 4 of the lowest paths, and a lower one may exist. Moves between sites and conformers are taken to be faster than the step. One calculator jumped between all these structures, which is the likely cause of any warning on its trajectory's energy.", "known_errors": ["Against 15 barriers of small molecules on Ru, Rh, Ir and NiAl, derived from measurements (three are those of functionals that match molecular beams, one of them RPBE), the mean absolute error was 0.41 eV (46% of the mean size) in rev-vdW-DF2, 0.50 (55%) in r²SCAN+rVV10, 0.35 (39%) in optB88-vdW and 0.16 (18%) in RPBE. On average rev-vdW-DF2 put the 7 from the gas 0.56 eV (77%) too low, the 5 splittings on the surface 0.29 eV (31%) too low and the 3 recombinations 0.28 eV (22%) too high. In rev-vdW-DF2, 29 differences between them of over 0.2 eV (0.87 on average) were 58% off, and 86% had the right sign. So rev-vdW-DF2 missed our pass mark (0.2 eV and 25%, with differences under 50% off and 85% right in sign). RPBE met it. Trends between faces are barely tested. No measured case had a halogen, a precursor or a large ligand, or was on Mo or a silicide.", "In all 26 whole reactions that were checked against tabulated enthalpies (of metal halides, carbonyls and RuO₄), all four methods put the way from the gaseous precursor to the film too far uphill, by a mean 1.6 to 1.9 eV a molecule (47% to 57% of the mean size). Their spread doesn't show this error, and how it's shared among the steps is unknown.", "A random 162 steps were searched again on PET-MAD alone, about three times as hard and from another seed. In rev-vdW-DF2 its top was over 0.1 eV lower (about 14% of a typical barrier) in 24, and that much higher in 11. Only 10 of the lower ones were converged saddles that lead to the products, and those were at most 0.5 eV lower.", "As a test of the program alone, VASP made r²SCAN+rVV10 single points on the same structures for 1099 steps of smaller fragments without spin. Its barriers differed from our DFT code's by a mean 0.004 eV (0.6% of their mean size), and by at most 0.03."], "outcome": "The top is a saddle that was converged on DFT's forces, with a negative curvature along its mode. DFT relaxations from its two sides gave the structures before and after it. Those could stop at 0.05 eV/Å, so either may be a shelf and no true minimum. It's the highest point of a path of several stages, not all of which DFT followed.", "top_above_the_reactants_eV": {"rev-vdW-DF2": 0.88, "r²SCAN+rVV10": 1.03, "optB88-vdW": 0.85, "RPBE": 0.73, "range": "0.30 eV, 34% of their mean size (0.18 eV without RPBE)"}, "reaction_energy_eV": {"rev-vdW-DF2": 0.57, "r²SCAN+rVV10": 0.68, "optB88-vdW": 0.6, "RPBE": 0.18, "range": "0.50 eV, 99% of their mean size (0.11 eV without RPBE)", "signs": "agree"}, "rates": {"about": "By transition-state theory, at kT/h over the highest in free energy of the top and the two sides, with no tunnelling, diffusion or count of equivalent paths. Where two fragments meet, a constant is per site, and is to be multiplied by both coverages. The adsorbate's atoms vibrate harmonically on a rigid slab, with imaginary modes and those under 50 cm⁻¹ raised to that, which understates the entropy of what is loosely bound.", "°C": [200, 300, 400], "forward": {"rev-vdW-DF2_zero_point_change_to_the_top_eV": -0.02, "rev-vdW-DF2_prefactor_over_the_top_at_300_°C_per_s": "9.0e+13", "log10_rate_constant_per_s": {"rev-vdW-DF2": [4.6, 6.3, 7.5], "r²SCAN+rVV10": [3.0, 5.0, 6.4], "optB88-vdW": [5.0, 6.6, 7.8], "RPBE": [6.3, 7.7, 8.7], "range": [3.3, 2.7, 2.3], "range_without_RPBE": [2.0, 1.6, 1.4]}}, "backward": {"rev-vdW-DF2_zero_point_change_to_the_top_eV": -0.05, "rev-vdW-DF2_prefactor_over_the_top_at_300_°C_per_s": "1.2e+13", "log10_rate_constant_per_s": {"rev-vdW-DF2": [10.2, 10.8, 11.2], "r²SCAN+rVV10": [9.8, 10.4, 10.8], "optB88-vdW": [10.9, 11.3, 11.6], "RPBE": [7.7, 8.7, 9.4], "range": [3.2, 2.6, 2.2], "range_without_RPBE": [1.1, 0.9, 0.8]}}}, "in_rev-vdW-DF2": {"apart": {"Al(CH3CH(CH2)CH3)(acac)*": "Al to 2 Al and 1 Ru; H to 1 Ru (×2); C to 1 Ru (×3); O to 1 Al (×2)", "Al(CH3CH(CH2)CH3)*": "Al to 2 Al and 2 Ru", "acac*": "C to 1 Ru (×3); O to 1 Al; O to 1 Al and 1 Ru"}, "along_the_path": {"before": {"eV_against_the_top_on_the_structures_mesh": -0.16, "parting_Al1–O28_Å": 1.86, "bonded": "Al to 2 Al and 2 Ru; C to 1 Ru (×3); O to 1 Al and 1 Ru; O to 1 Al"}, "top": {"eV_against_the_top_on_the_structures_mesh": 0.0, "parting_Al1–O28_Å": 2.06, "bonded": "Al to 1 Al and 2 Ru; C to 1 Ru (×3); O to 1 Al and 1 Ru; O to 1 Al"}, "after": {"eV_against_the_top_on_the_structures_mesh": -0.31, "parting_Al1–O28_Å": 3.14, "bonded": "Al to 2 Al and 2 Ru; C to 1 Ru (×3); O to 1 Al and 1 Ru (×2)"}}, "at_the_top": {"bonds_to_the_slab_Å": {"Al1–Ru(s)": [2.48, 2.67], "Al1–Al(s)": [2.63], "C19–Ru(s)": [2.11], "O20–Al(s)": [1.91], "O20–Ru(s)": [2.32], "C21–Ru(s)": [2.26], "C23–Ru(s)": [2.17], "O28–Al(s)": [1.92]}, "own_bonds_Å": {"Al1–C2": 1.99, "C2–C5": 1.54, "C5–C7": 1.53, "C5–C11": 1.53, "C15–C19": 1.5, "C19–O20": 1.36, "C19–C21": 1.44, "C21–C23": 1.47, "C23–C24": 1.51, "Al1–O28": 2.06, "C23–O28": 1.41}, "bader_charge_e": -0.51, "bader_charges_e": {"Al1": 1.85, "C2": -0.66, "C5": 0.09, "C7": 0.01, "C11": 0.02, "C15": 0.03, "C19": 0.48, "O20": -1.24, "C21": -0.12, "C23": 0.39, "C24": 0.03, "O28": -1.36}, "work_function_eV": {"clean": 4.91, "with_it": 4.3}, "d_band_centre_of_the_bonded_atoms_when_clean_eV": -0.83, "largest_move_of_a_slab_atom_Å": 0.16, "wavenumbers_cm-1": "143i 31 36 58 65 98 100 110 138 154 166 178 212 226 231 245 261 261 282 291 327 339 363 372 391 426 484 495 548 590 603 641 762 787 838 893 901 920 940 946 980 984 991 993 999 1058 1137 1161 1175 1178 1181 1239 1279 1307 1343 1345 1346 1359 1375 1384 1399 1414 1416 1416 1422 1428 1439 1447 2786 2831 2864 2895 2900 2910 2932 2944 2956 2974 2994 2995 2999 3016 3026 3032", "structure_Å": "Al1 0.00 0.00 1.95; C2 0.11 0.31 3.91; H3 -0.86 0.02 4.35; H4 0.85 -0.43 4.27; C5 0.52 1.72 4.39; H6 0.60 1.69 5.49; C7 1.89 2.12 3.84; H8 2.66 1.38 4.09; H9 1.86 2.18 2.73; H10 2.21 3.10 4.21; C11 -0.54 2.76 4.03; H12 -0.28 3.75 4.43; H13 -0.64 2.87 2.94; H14 -1.53 2.49 4.43; C15 5.12 -1.39 2.89; H16 5.81 -0.71 2.34; H17 4.88 -0.89 3.85; H18 5.64 -2.33 3.09; C19 3.86 -1.61 2.10; O20 3.23 -0.50 1.62; C21 3.09 -2.82 2.12; H22 3.60 -3.67 2.60; C23 1.63 -2.99 2.05; C24 0.99 -3.75 3.19; H25 1.04 -3.16 4.12; H26 -0.07 -3.97 2.97; H27 1.51 -4.71 3.36; O28 0.88 -1.85 1.69; Al(s) 1.15 -1.18 -0.10; Ru(s) 1.15 1.44 0.02; Ru(s) -1.42 -0.38 -0.05; Ru(s) 3.73 -2.14 0.06; Al(s) 3.63 0.57 0.09; Ru(s) 1.21 -3.81 0.09"}}, "notes": ["Whatever has over nine atoms other than H is in a wider cell than the rest. Each energy is taken against its own cell's clean slab."], "run_times": ["a search for a fragment's poses with the learned potential PET-MAD (140 atoms): 1,597 s on 16 vCPUs (Intel Xeon).", "a search for a step's saddles with the learned potential PET-MAD (140 atoms): 3,287 s on 16 vCPUs (AMD EPYC).", "rev-vdW-DF2 search for a saddle and its ends in our DFT code, with the learned potential PET-MAD choosing the steps, 2 runs (140 atoms): 1,509 to 2,556 s each on 16 vCPUs (AMD EPYC, Intel Xeon).", "rev-vdW-DF2 relaxation of a slab in our DFT code (112 atoms): 59 s on 16 vCPUs (Intel Xeon).", "rev-vdW-DF2 single point on a slab in our DFT code, with a search for lower electronic states, 3 runs (112 to 140 atoms): 43 to 1,091 s each on 16 vCPUs (AMD EPYC, Intel Xeon).", "r²SCAN+rVV10 single point on a slab in our DFT code, with a search for lower electronic states, 2 runs (112 to 140 atoms): 177 to 281 s each on 16 vCPUs (AMD EPYC).", "optB88-vdW single point on a slab in our DFT code, with a search for lower electronic states, 2 runs (112 to 140 atoms): 95 to 302 s each on 16 vCPUs (AMD EPYC, Intel Xeon).", "RPBE single point on a slab in our DFT code, with a search for lower electronic states, 2 runs (112 to 140 atoms): 69 to 96 s each on 16 vCPUs (AMD EPYC, Intel Xeon).", "searches for saddles and their ends with a learned potential, and not DFT (140 atoms): 25 s on one shared H100.", "rev-vdW-DF2 force constants of an adsorbate by finite differences in our DFT code, 5 runs (140 atoms): 749 to 3,596 s each on 16 vCPUs (AMD EPYC, Intel Xeon)."]}